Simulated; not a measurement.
{"formula": "NaInBr2", "space_group": "Fd-3m", "property": "spin–orbit splittings at the band edges", "method": {"name": "r²SCAN with spin–orbit coupling", "program": "dft", "known_error": "In our tests on 11 semiconductors with no atom heavier than tellurium, r²SCAN's split-off energies were typically 5% under the measured ones (in Carrier and Wei, arXiv:cond-mat/0403409), while its gaps are usually too narrow, and its spin splittings have had only one test against measurement (Sakano et al., arXiv:1205.3005)."}, "notes": ["The bands, and so the gap, were made self-consistent with spin–orbit coupling, with no atom moved.", "The crystal has an inversion, which with time reversal keeps every level twofold, so no band's spins are split.", "The remaining notes are on the crystal's structure and ground state.", "The gap of a halide in r²SCAN+rVV10 is typically 25 to 35% too narrow, by our tests."], "caution": "The crystal's structure or ground state is in some doubt; see the notes after the results.", "structure": {"origin_choice": 2, "cell": {"a": 12.5}, "sites": [["Na", "16c", 0, 0, 0], ["In", "16d", 0.5, 0.5, 0.5], ["Br", "32e", 0.2388, 0.2388, 0.2388]], "relaxed_in": "r²SCAN+rVV10", "starting_structure": "a calculated one, made by putting other elements into a structure from the Materials Project or the Crystallography Open Database and relaxing it with the learned potential PET-OMat"}, "values": {"r²SCAN_gap_without_the_coupling_eV": 2.5, "r²SCAN_gap_with_the_coupling_eV": 2.48, "valence_top_at": "L", "conduction_bottom_at": "Γ", "valence_spin_splitting_meV": 0, "valence_spin_splitting_coefficient_α_eV_Å": 0, "conduction_spin_splitting_meV": 0, "conduction_spin_splitting_coefficient_α_eV_Å": 0}, "ground_state": {"method": "r²SCAN+rVV10", "program": "dft", "energy_above_hull_meV_per_atom": 56, "magnetic_order": "none"}, "notes_on_the_results": {"notes": ["Without the coupling, neither edge is a threefold level that lies clear of the other bands, so no split-off energy is given.", "The remaining notes are on the crystal's structure and ground state.", "Another structure of this formula, one from Alexandria in space group R-3m, lies 6 meV per atom below the crystal."]}, "run_times": {"this_property": ["r²SCAN single point, 2 runs (16 atoms): 8 s (3×3×3 k-mesh) and 12 s (5×5×5 k-mesh) on 4 vCPUs (Intel Xeon).", "r²SCAN single point with band energies, 3 runs (16 atoms, 3×3×3 k-mesh): from 12 s (bands at 18 k-points) to 17 s (bands at 25 k-points) on 4 vCPUs (Intel Xeon), summing to 43 s.", "r²SCAN+SOC single point with band energies (16 atoms, 3×3×3 k-mesh, with a search for the band edges over many further k-points): 10 s on 16 vCPUs (Intel Xeon).", "Together these used 6.9 vCPU-minutes."]}}